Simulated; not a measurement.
{"formula": "CsLi2NbS4", "space_group": "I-42m", "property": "effective masses", "method": {"name": "r²SCAN+rVV10 without spin–orbit coupling or phonons, as the bare bands' conductivity masses, averaged over each edge's carriers at 300 K", "program": "The DFT code and BoltzTraP2 26.3.1", "known_error": "In our tests against HSE06 with spin–orbit coupling, r²SCAN's mean masses were 8% off for the electrons of 12 semiconductors and 13% off for the holes of nine, which were mostly too light."}, "notes": ["A carrier's mass is the harmonic mean over directions.", "The distance to the next band is the least at one k-point, among the states within 0.1 eV of the edge.", "Coordinates of k are in the reciprocal axes of the conventional cell.", "The remaining notes are on the crystal's structure and ground state.", "The gap in r²SCAN+rVV10 is typically 20 to 30% too narrow, by our tests."], "values": {"electron_mass_mₑ": 1.6, "electron_masses_by_direction_mₑ": {"in the ab plane": 2.3, "along c": 0.96}, "electron_density_of_states_mass_mₑ": 1.6, "effective_density_of_conduction_states_at_300_K_per_cm3": 5.2e+19, "conduction_bottom_at": "zone-boundary point k = (0, 0, 1)", "distance_to_the_next_conduction_band_eV": 0.35, "hole_mass_mₑ": 1.6, "hole_masses_by_direction_mₑ": {"in the ab plane": 1.3, "along c": 2.8}, "hole_density_of_states_mass_mₑ": 2.9, "effective_density_of_valence_states_at_300_K_per_cm3": 1.2e+20, "valence_top_at": "zone-boundary point k = (0.5, 0.5, 0)", "distance_to_the_next_valence_band_eV": 0.0}, "structure": {"cell": {"a": 6.831, "c": 8.849}, "sites": [["Cs", "2a", 0, 0, 0], ["Li", "4d", 0, 0.5, 0.25], ["Nb", "2b", 0, 0, 0.5], ["S", "8i", 0.1884, 0.1884, 0.3441]], "relaxed_in": "r²SCAN+rVV10", "starting_structure": "a calculated one from the Alexandria database"}, "ground_state": {"method": "r²SCAN+rVV10", "program": "dft", "energy_above_hull_meV_per_atom": 80, "magnetic_order": "none"}, "run_times": {"this_property": ["r²SCAN+rVV10 single point with band energies (8 atoms, 75 k-points, bands at 40 k-points): 14 s on 4 vCPUs (Intel Xeon).", "r²SCAN+rVV10 single point with band energies, 4 runs (8 atoms, 75 k-points): from 13 s (bands at 236 k-points) to 23 s (bands at 320 k-points) on 16 vCPUs (Intel Xeon), summing to 66 s.", "BoltzTraP2, band interpolation and Boltzmann transport (8 atoms, 5 bands, 501 irreducible k-points): 6 s on 4 vCPUs (AMD EPYC).", "Together these used 19 vCPU-minutes."]}}